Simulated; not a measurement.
{"material": "amorphous Si₉₅Zr₅ oxynitride with 23% N", "nominal_atomic_percent": {"N": 14.77, "O": 49.44, "Si": 34.0, "Zr": 1.79}, "how_its_cells_were_made": "The learned potential PET-MAD-S 1.6 cooled 6 melts of about 97 atoms (starting temperature 3900 to 4500 K) at 85 to 99 K/ps, with its pressure corrected to DFT's, to 45% of their starting temperature, and then to 300 K in a few ps. VASP, in r²SCAN+rVV10 without spin, then relaxed each glass's atoms and volume at 0 K. Springs kept the hot anions from pairing. So fast a quench leaves more disorder than a real glass has, and the composition may really crystallise or unmix.", "cell": "Number 1 of 6. One cell's values scatter about the glass's.", "atoms_in_the_cell": {"N": 14, "O": 49, "Si": 33, "Zr": 2}, "structure": {"method": "A learned potential's quench, last relaxed in r²SCAN+rVV10 by our DFT code.", "cubic_cell_side_angstrom": 10.927, "positions_angstrom": {"N": [[9.08, 5.96, 10.46], [5.5, 0.21, 9.61], [10.03, 2.93, 8.18], [3.47, 4.66, 6.06], [7.17, 5.93, 2.0], [10.52, 1.73, 10.69], [1.77, 2.38, 1.31], [3.52, 6.2, 8.38], [8.72, 8.81, 2.76], [0.61, 7.91, 3.3], [1.76, 0.85, 3.97], [7.94, 3.12, 6.14], [7.68, 7.81, 6.85], [10.1, 7.88, 5.31]], "O": [[2.7, 4.22, 10.31], [6.08, 1.03, 1.24], [3.82, 4.12, 1.7], [1.25, 5.83, 4.86], [0.98, 6.08, 9.69], [7.48, 5.75, 4.87], [3.58, 1.65, 5.68], [4.6, 6.46, 1.05], [2.07, 6.17, 1.62], [6.48, 5.18, 10.36], [8.17, 4.94, 8.16], [5.33, 6.6, 6.3], [6.34, 10.09, 3.08], [5.63, 4.28, 7.48], [1.67, 10.59, 10.28], [2.09, 8.79, 1.27], [1.94, 8.09, 5.81], [8.6, 3.95, 3.33], [5.95, 1.74, 7.23], [3.59, 10.05, 5.09], [1.4, 10.63, 6.37], [6.52, 8.03, 4.41], [0.48, 0.01, 1.62], [10.6, 2.29, 2.51], [3.91, 10.54, 0.73], [6.77, 7.66, 0.25], [3.29, 8.44, 10.02], [1.13, 2.32, 6.33], [10.21, 1.04, 5.05], [10.92, 4.41, 0.63], [10.84, 7.2, 0.84], [5.52, 7.94, 8.65], [6.4, 10.09, 7.31], [7.86, 9.12, 9.24], [9.4, 6.36, 3.06], [2.76, 3.61, 4.06], [4.5, 0.98, 3.32], [7.19, 1.48, 3.62], [4.13, 2.15, 10.89], [10.33, 4.42, 6.33], [8.62, 0.77, 8.96], [9.64, 9.66, 7.49], [1.6, 4.23, 7.99], [3.64, 6.02, 3.6], [10.11, 10.0, 10.23], [8.26, 9.82, 5.16], [8.29, 3.23, 10.14], [5.46, 3.22, 5.08], [3.4, 9.05, 7.56]], "Si": [[0.15, 2.87, 0.97], [7.46, 9.24, 3.83], [5.96, 0.46, 8.14], [1.24, 7.54, 1.78], [2.24, 5.21, 9.11], [6.75, 7.0, 5.62], [2.78, 9.61, 0.07], [3.1, 3.18, 0.58], [8.99, 3.93, 7.18], [3.57, 5.68, 2.0], [2.58, 9.49, 6.25], [9.85, 7.88, 3.58], [1.07, 1.29, 2.49], [8.04, 5.44, 3.35], [6.15, 6.21, 0.68], [3.41, 0.59, 4.44], [3.83, 3.19, 5.25], [3.9, 7.91, 8.64], [6.3, 3.15, 6.48], [7.99, 4.84, 9.8], [0.43, 3.45, 7.23], [9.36, 2.16, 9.51], [6.82, 8.68, 8.06], [9.09, 10.13, 8.97], [0.25, 0.13, 0.0], [4.52, 5.45, 7.13], [4.93, 0.75, 0.11], [0.81, 7.4, 4.93], [8.99, 8.81, 6.24], [0.83, 0.96, 5.47], [2.7, 5.17, 4.64], [10.71, 5.84, 10.77], [6.03, 0.71, 2.81]], "Zr": [[8.47, 7.38, 1.11], [8.78, 2.3, 4.34]]}}, "density": {"method": "The volume that VASP's r²SCAN+rVV10 gave after the learned potential's quench.", "known_error": "It was 4% from the measured density (root mean square) in 45 oxide glasses and dense films.", "g_per_cm3": 2.66}, "thermal_conductivity": {"method": "Calculated by the harmonic theory of Allen and Feldman, in r²SCAN+rVV10 without spin, by our plane-wave PAW DFT code. That relaxed the cell's atoms again at its volume, to 0.003 eV/Å, and found its force constants by perturbation theory, at 500 eV and Γ. They were interpolated to 4×4×4 wavevectors, with the long-ranged forces of the Born charges. A mode's diffusivity sums its couplings to the others by the heat flux, and we gave that sum's delta function a Gaussian's standard deviation of 1.6 meV, which is four spacings of the lower half of the modes. The modes have Bose–Einstein statistics, and the structure is frozen at every temperature. Anharmonicity, the long free paths of sound waves, any electrons' heat and a film's interfaces are left out.", "known_error": "It usually reads low, and it failed its check on films. For about 55 bulk oxide glasses at room temperature, it gave a median 0.8 of the measured value, and 0.65 to 1.1 for eight in ten. About a quarter of those were measured as diffusivities, which we multiplied by our own heat capacities. For 19 oxide and nitride films the median was 0.8 too, but that range was 0.5 to 1.6, and it predicted the changes between one laboratory's films no better than assuming none. In–Zn and In–Ga–Zn oxides read 0.45 to 0.75, and no oxide of Hf or Zr could be checked. Other temperatures are nearly unchecked, and the cold values can be much lower still, as Si₃N₄'s was at 100 K.", "at_300_k_w_per_m_k": 0.902, "along_x_y_and_z_at_300_k_w_per_m_k": [0.939, 0.888, 0.88], "by_temperature_w_per_m_k": {"100 K": 0.401, "150 K": 0.585, "200 K": 0.721, "250 K": 0.824, "300 K": 0.902, "400 K": 1.01, "500 K": 1.08, "600 K": 1.13}}, "dielectric_response": {"method": "Perturbation theory in r²SCAN+rVV10 by our DFT code, on a shifted 2×2×2 mesh, with the ions' part from the harmonic modes at Γ. One soft mode can dominate that part in a cell.", "known_error": "These weren't themselves checked against measurements. In 356 oxide cells both constants were a median 2% above those of a method in VASP, whose static constant erred by about 25% against measured oxides. That one was 1.6 to 1.8 times too high for five of nine films with much La or Zr, and only 0.4 to 0.6 of the four highest measured constants, those of Nb₂O₅, SrTa₂O₆, LaLuO₃ and a bismuth borate.", "electronic_dielectric_constant": 2.66, "static_dielectric_constant": 5.11, "mean_born_charges_e": {"N": -2.05, "O": -1.74, "Si": 3.21, "Zr": 4.04}}, "run_times": ["r²SCAN+rVV10 relaxation, perturbation theory with a field and Allen–Feldman sums in our DFT code (98 atoms): 422 s on 16 vCPUs (AMD EPYC)."]}